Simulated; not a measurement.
{"what": "Modifying a surface, as before an etch: N replaced by O, on bare NbN(100)", "coverage": "8 exchanges in the cell, which is 10.3 per nm², or 1 for each (1×1) cell of the unreconstructed face", "series": "The coverage changes, through 1, 2, 4, 6 and 8 in the cell.", "method": "Plane-wave PAW DFT in our DFT code, with a smooth cutoff centred on 570 eV, a shifted 4×4 mesh, a dipole correction, and Gaussian smearing of 0.2 eV, extrapolated to zero. Slabs and gases were relaxed in r²SCAN+rVV10. RPBE and rev-vdW-DF2 are single points on the r²SCAN+rVV10 structures and lattice, and of those only rev-vdW-DF2 has dispersion. The cell keeps the untreated lattice, so a modified layer can be strained. Energies have no zero-point, thermal or spin–orbit terms, and none is a barrier. Each slab's energy had a search for lower electronic states, spin-polarised ones included. Each gas is the lowest of a few shapes, in each functional's own lowest spin, which needn't be the measured ground state.", "starting_surface": "Nb₃₂N₃₂, over 77.5 Å². The slab was cut from the bulk crystal, with 4 atomic layers. The lowest 2 are held at the bulk's places.", "search": "Basin hopping with short anneals, on the learned potentials PET-MAD-XS and PET-MAD-S (1.6), which have no spin, tried 17,394 structures, with the added atoms on the surface, in its bonds and beneath it. From the lowest, 200 more were tried on another learned potential. The lowest structures on like materials and at a neighbouring coverage (after a further search) were also tried here, first on a learned potential. The surface's own atoms could move, but none was added or lost beyond the exchange, which fixes only the net composition. A structure didn't count if a molecule had come off, if two like added atoms had bonded, if one lay among the held atoms, or if it stood over 6 Å above the starting top. DFT calculated 18 of them and relaxed 8, with PET-MAD-S choosing the optimiser's steps. DFT ranked them without spin, apart from the few that had a search for lower states, and then tried 9 of the others again with spin. The lowest in this cell needn't be the real surface's form, nor one that it can reach.", "known_errors": "This surface's values haven't been checked against measurements. On elemental metals, r²SCAN+rVV10 overbound 14 measured adatoms by a mean 12% of their bonds (0.41 eV), and RPBE erred by 5%. Against nine measured enthalpies of reactions among main-group gases, the bare electronic energies were off by a mean 2% (0.16 eV) in r²SCAN+rVV10, 8% in RPBE, 5% in rev-vdW-DF2 and 2% in HSE06. Against four of tungsten's fluorides, which also lack spin–orbit coupling, r²SCAN+rVV10 overbound by a mean 7% (0.9 eV). Removal energies haven't been checked against measurements, and aren't etch rates. They can jump by several eV between coverages, with how well the hole heals. Of about 1,600 whose remaining atoms another calculation also reached, a fifth were over 10% lower with the rest in its lowest known form. RPBE's removal energies can be far below the others'. In one test each on Si, TiN and HfO₂, relaxing the slabs in RPBE at its own volume raised them by 1, 5 and 19% (up to 0.65 eV), which closed under a fifth of that difference. A second search, twice as hard and from another seed, ended over 0.05 eV a cell above or below the first in 3 of 78 plain overlayers, and in 33 of 76 rebuilt layers. Those 33 differed by a median 3% of the mean reaction energy (0.04 eV), and four by over 10%. On the same structures and one k-point, VASP differed from our DFT code by a mean 0.7% in both 173 reaction energies (0.01 eV) and 100 removal energies (0.03 eV). Lower structures can still have been missed. A rebuilt layer's shift of levels depends on the structure that its search ended in, which all the methods share. In 76 such layers a second search moved it by a mean 22% (0.24 eV) in r²SCAN+rVV10, and by up to 2 eV, with a change of sign. It moved 78 plain overlayers' shifts by a mean 4%, and seven of those by 0.05 to 0.5 eV.", "lowest_structure_in_r²SCAN+rVV10": "Back bonds broken in the cell, besides those of the atoms that were exchanged: 1. Added atoms that lie beneath a neighbour: 1. Atoms other than H, N, O, S and halogens that lie over 1.2 Å from the starting places that they best match: 1 Nb (up to 3.3 Å; 1 lifted by over 1.5 Å, and at most 2.1).", "reaction_energies_eV (negative is downhill)": [{"reaction": "N(surface) + H₂O(g) + 1/2 H₂(g) → O(surface) + NH₃(g)", "mean_from_the_starting_surface": {"r²SCAN+rVV10": -0.48, "RPBE": -0.51, "rev-vdW-DF2": -0.32}, "methods_on_its_sign": "they agree", "mean_from_6_to_8_in_the_cell": {"r²SCAN+rVV10": -0.27, "RPBE": -0.1, "rev-vdW-DF2": -0.15}}, {"reaction": "N(surface) + 1/2 O₂(g) → O(surface) + 1/2 N₂(g)", "mean_from_the_starting_surface": {"r²SCAN+rVV10": -1.97, "RPBE": -2.07, "rev-vdW-DF2": -1.9}, "methods_on_its_sign": "they agree"}], "taking_off_an_atom": {"about": "The energy to take one atom of the surface into the gas, alone or with ligands from within 5 Å. PET-MAD-S ranked up to 12 unlike atoms that have enough within that reach, mostly with only their own and the nearest others, and DFT relaxed what the easiest of those left behind. That had no further search, so each value is an upper bound on its reaction's energy in this cell. A lone atom was taken from a modified site. Bonds and moves are net changes, since a like atom can drop into the hole. Only these products were tried.", "from_this_surface": [{"leaves_as": "Nb(g)", "its_unpaired_electrons_in_r²SCAN+rVV10": 5, "energy_eV": {"r²SCAN+rVV10": 7.96, "RPBE": 7.0, "rev-vdW-DF2": 8.4}, "methods_on_the_sign": "they agree", "bonds_cut": {"Nb–O": 4}, "net_bonds_gained_by_the_rest": {"Nb–O": 1, "Nb–N": -1}, "atoms_tried": 6, "largest_move_of_the_rest_Å": 0.88}, {"leaves_as": "NbO₂(g)", "its_unpaired_electrons_in_r²SCAN+rVV10": 1, "energy_eV": {"r²SCAN+rVV10": 6.59, "RPBE": 4.77, "rev-vdW-DF2": 6.02}, "methods_on_the_sign": "they agree", "bonds_cut": {"Nb–O": 4}, "net_bonds_gained_by_the_rest": {"Nb–O": 1}, "its_ligands": "It had 2 of its 2 ligands already.", "atoms_tried": 6, "largest_move_of_the_rest_Å": 0.62}, {"leaves_as": "NO(g)", "its_unpaired_electrons_in_r²SCAN+rVV10": 1, "energy_eV": {"r²SCAN+rVV10": 9.86, "RPBE": 8.42, "rev-vdW-DF2": 9.43}, "methods_on_the_sign": "they agree", "bonds_cut": {"Nb–N": 5, "Nb–O": 2}, "its_ligands": "It had none of its 1 ligand, and took 1 from other atoms.", "atoms_tried": 2, "largest_move_of_the_rest_Å": 0.18, "doubts": ["Some of these results are doubtful; see the notes after them."], "notes_on_the_results": {"doubts": ["It's magnetic in r²SCAN+rVV10 (0.9 μB over all atoms) but hardly or not at all in RPBE, so that may be r²SCAN's known excess of magnetism."]}}], "from_the_starting_surface": [{"leaves_as": "Nb(g)", "its_unpaired_electrons_in_r²SCAN+rVV10": 5, "energy_eV": {"r²SCAN+rVV10": 8.64, "RPBE": 7.92, "rev-vdW-DF2": 9.38}, "methods_on_the_sign": "they agree", "bonds_cut": {"Nb–N": 5}, "atoms_tried": 1, "largest_move_of_the_rest_Å": 0.2}]}, "the_modified_layer": {"about": "All in r²SCAN+rVV10, as means over each group. For the surface's own atoms, two numbers are the values before and after the modification. Bonds are judged by distance. A back bond joins two of the starting surface's atoms, other than H and terminal groups, and counts as broken once it's 25% longer or another atom has gone into it. ICOHP (more negative for a stronger covalent bond, and not a bond energy) and the bond order ICOBI come from our DFT code's own, still provisional projection, and compare only between bonds of the same elements. Bader's charges are left out where their basins are in doubt. Löwdin's depend on the projection, and show only trends.", "added_atoms": [{"atoms": "3 O, bonded to 4 Nb", "height_over_those_Å": 0.55, "Bader_charge_e": -1.3, "Löwdin_charge_e": -0.71, "O–Nb": {"length_Å": 2.19, "range_Å": [2.06, 2.29], "ICOHP_eV": -3.26, "ICOBI": 0.42}}, {"atoms": "3 O, bonded to 2 Nb", "height_over_those_Å": 1.0, "Bader_charge_e": -1.14, "Löwdin_charge_e": -0.65, "O–Nb": {"length_Å": 1.949, "range_Å": [1.86, 2.03], "ICOHP_eV": -6.02, "ICOBI": 0.87}}, {"atoms": "1 O, bonded to 5 Nb", "height_over_those_Å": 0.41, "Bader_charge_e": -1.36, "Löwdin_charge_e": -0.8, "O–Nb": {"length_Å": 2.352, "range_Å": [2.15, 2.49], "ICOHP_eV": -2.37, "ICOBI": 0.31}}, {"atoms": "1 O, bonded to 4 Nb, with at least one of those over 0.6 Å above it", "height_over_those_Å": 0.11, "Bader_charge_e": -1.17, "Löwdin_charge_e": -0.61, "O–Nb": {"length_Å": 2.167, "range_Å": [2.14, 2.21], "ICOHP_eV": -3.22, "ICOBI": 0.47}}], "lowest_and_highest_added_atom_over_the_starting_top_Å": [-0.27, 1.91], "mean_distance_to_the_nearest_like_added_atom_Å": {"O": 2.84}, "the_surface's_atoms": [{"atoms": "6 Nb, bonded to 1 O of the added atoms", "rise_Å": -0.02, "Bader_charge_e": [1.63, 1.46], "change_of_Löwdin_charge_e": -0.01, "back_bonds_an_atom": {"before": 5.8, "kept": 3.8, "lost_in_the_exchange": 2.0}, "kept_back_bonds": {"to": "N", "length_Å": [2.228, 2.227], "ICOHP_eV": [-3.12, -3.32], "ICOBI": [0.406, 0.455]}}, {"atoms": "3 Nb, bonded to 2 O of the added atoms", "rise_Å": 0.01, "Bader_charge_e": [1.81, 1.44], "change_of_Löwdin_charge_e": -0.08, "back_bonds_an_atom": {"before": 5.0, "kept": 2.3, "lost_in_the_exchange": 2.7}, "kept_back_bonds": {"to": "N", "length_Å": [2.203, 2.2], "ICOHP_eV": [-3.68, -3.55], "ICOBI": [0.554, 0.517]}}, {"atoms": "1 Nb, bonded to 3 O of the added atoms", "rise_Å": -0.09, "Bader_charge_e": [1.81, 1.91], "change_of_Löwdin_charge_e": 0.13, "back_bonds_an_atom": {"before": 5.0, "kept": 2.0, "lost_in_the_exchange": 3.0}, "kept_back_bonds": {"to": "N", "length_Å": [2.136, 2.035], "ICOHP_eV": [-4.08, -5.2], "ICOBI": [0.636, 0.805]}}, {"atoms": "2 Nb, bonded to 4 O of the added atoms", "rise_Å": 0.24, "Bader_charge_e": [1.81, 1.99], "change_of_Löwdin_charge_e": 0.22, "back_bonds_an_atom": {"before": 5.0, "kept": 2.0, "lost_in_the_exchange": 3.0}, "kept_back_bonds": {"to": "N", "length_Å": [2.137, 2.195], "ICOHP_eV": [-4.08, -3.67], "ICOBI": [0.636, 0.542]}}, {"atoms": "1 lifted Nb, bonded to 4 O of the added atoms", "rise_Å": 2.14, "Bader_charge_e": [1.81, 2.02], "change_of_Löwdin_charge_e": 0.36, "back_bonds_an_atom": {"before": 5.0, "kept": 0.0, "broken": 1.0, "lost_in_the_exchange": 4.0}}], "broken_back_bonds_in_the_cell": 1}, "levels_eV": {"work_function_before_and_after": {"r²SCAN+rVV10": [3.18, 4.0], "RPBE": [3.0, 3.84], "rev-vdW-DF2": [3.56, 4.32]}, "its_change": {"r²SCAN+rVV10": 0.83, "RPBE": 0.84, "rev-vdW-DF2": 0.76}}, "other_structures": {"others_that_r²SCAN+rVV10_relaxed_to_within_0.01_to_0.2_eV_a_cell": 3, "some_with_other_sites_or_bonds (which needn't be the next lowest)": [{"r²SCAN+rVV10_energy_above_this_one_eV_a_cell": 0.09, "added_atoms": "3 O bonded to 2 Nb; 3 O bonded to 4 Nb; 2 O bonded to 5 Nb. Broken bonds of the surface's own: 0."}]}, "structure": {"about": "Relaxed in r²SCAN+rVV10, in Cartesian Å, and without its 32 deepest atoms.", "cell": [[8.805, 0.0, 0.0], [0.0, 8.805, 0.0], [0.0, 0.0, 26.0]], "added": ["O 4.40 4.38 10.67", "O 6.28 1.98 10.62", "O 2.52 1.98 10.62", "O 4.40 1.38 8.78", "O 0.00 2.23 8.52", "O 6.77 8.80 8.50", "O 2.04 8.80 8.50", "O 4.40 6.49 8.48"], "others": ["Nb 4.40 2.52 10.59", "N 8.81 6.52 8.73", "Nb 2.42 2.24 8.69", "Nb 6.38 2.24 8.69", "Nb 4.40 4.33 8.64", "N 6.61 4.37 8.59", "N 2.19 4.37 8.59", "Nb 0.00 4.48 8.41", "Nb 2.15 6.55 8.37", "Nb 6.65 6.55 8.37", "Nb 8.81 8.55 8.36", "Nb 4.40 2.17 6.72", "N 2.21 2.14 6.46", "N 6.60 2.14 6.46", "N 4.40 4.33 6.40", "Nb 4.40 6.61 6.39", "N 0.00 0.11 6.39", "Nb 6.53 8.62 6.38", "Nb 2.28 8.62 6.38", "Nb 6.70 4.40 6.38", "Nb 2.11 4.40 6.38", "N 4.40 8.79 6.37", "Nb 0.00 2.39 6.37", "Nb 0.00 6.63 6.33"]}, "run_times": ["r²SCAN+rVV10 relaxation of the starting surface in our DFT code, with other functionals' single points (64 atoms): 2,398 s on 16 vCPUs (Intel Xeon).", "r²SCAN+rVV10 relaxations of a gas in our DFT code, with other functionals' single points, 8 runs (1 to 4 atoms): 29 to 966 s each on 8 vCPUs (AMD EPYC, Intel Xeon).", "relaxations with the treatment undone, on the learned potential PET-MAD-S (1.6): 61 s on 32 vCPUs (AMD EPYC 9755).", "r²SCAN+rVV10 relaxations of the surfaces that products leave behind, in our DFT code, with other functionals' single points, 2 runs (62 to 63 atoms): 1,122 to 4,712 s each on 32 vCPUs (Intel Xeon 6975P-C).", "basin hopping on the learned potentials PET-MAD-XS and PET-MAD-S (1.6), 3 runs (64 atoms): 981 to 1,245 s each on 16 vCPUs (AMD EPYC).", "random changes to structures, with no calculation: 7 s on 4 vCPUs (AMD EPYC).", "relaxations with a learned potential, and not DFT, 3 runs (64 atoms): 1 to 17 s each on one shared H100.", "r²SCAN+rVV10 relaxations of a coverage's candidates in our DFT code, with other functionals' single points, 2 runs (64 atoms): 3,270 to 3,909 s each on 32 vCPUs (AMD EPYC 9755)."]}